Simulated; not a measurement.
{"formula": "MgGeF6", "space_group": "R-3", "property": "Bader charges", "method": {"name": "r²SCAN, with Bader's analysis of the density", "program": "our DFT code", "known_error": "In our tests on over 100 crystals, our DFT code's and VASP's mean charges of an element differed by 0.01 e in the median, and by about 0.3 e at most, in perchlorates, where our DFT code's match a calculation with all the electrons."}, "notes": ["A Bader charge is not an oxidation state: in a salt it's usually smaller, and in an alloy it also counts how the atoms share the space.", "Our own script averages the atoms' charges, and gives any maximum of the density on a bond between two like atoms of a non-metal or metalloid to those atoms.", "The remaining notes are on the crystal's structure and ground state.", "The gap of a halide in r²SCAN is typically 25 to 35% too narrow, by our tests."], "structure": {"cell": {"a": 5.01, "c": 13.119}, "sites": [["Mg", "3a", 0, 0, 0], ["Ge", "3b", 0, 0, 0.5], ["F", "18f", 0.0183, 0.4027, 0.2458]], "relaxed_in": "r²SCAN", "starting_structure": "a calculated one, made by putting other elements into a structure from the Materials Project or the Crystallography Open Database and relaxing it with the learned potential PET-OMat"}, "values": {"mean_charges_e": {"Mg": 1.81, "Ge": 2.85, "F": -0.78}, "mean_basin_volumes_Å3": {"Mg": 4.5, "Ge": 5.3, "F": 14.2}}, "ground_state": {"method": "r²SCAN", "program": "our DFT code", "energy_above_hull_meV_per_atom": 0, "magnetic_order": "none"}, "run_times": {"this_property": ["Our DFT code, r²SCAN single point with Bader charges (8 atoms, 432 k-points): 8 s on 4 vCPUs (AMD EPYC)."]}}